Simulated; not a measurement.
{"what": "The passage of one S atom through graphene with a 21.8° tilt boundary of pentagons and heptagons.", "series": ["Non-metal atoms through graphene with a 21.8° tilt boundary of pentagons and heptagons (the atom changes)", "S atoms through openings in graphene (the opening changes)"], "method": "Plane-wave PAW DFT in VASP 6.6.1, with Gaussian smearing of 0.05 eV, and a correction of the energy for the cell's dipole. Structures, and every value that names no other method, are from r²SCAN+rVV10 on a shifted 2×2 k-mesh, at its own lattice constant. Structures, paths and vibrations are on quicker settings (450 eV, coarser grids and softer datasets), and the values under energies are single points at 500 eV. At each minimum and top the next lower total moment was tried too. So was the next higher, if the free guest and the empty sheet have that much, if moments were opposed, or if the gap for turning a spin was under 1.2 eV. Where a low-lying state had two or more unpaired electrons on separate atoms, one start with those opposed was tried as well. The values of HSE06+D3(BJ), rev-vdW-DF2, RPBE+D3(0) are single points at those structures, from r²SCAN+rVV10's lowest spin state and any of another total within 0.4 eV, and not their own minima or saddles. D3 is added by the library dftd3, with no three-body term. Each value under energies includes the change that r²SCAN+rVV10 gave on a shifted 4×4 k-mesh. The periodic cell is neutral, with one guest, and the sheet free-standing, with no substrate or field. Spin is collinear, with no spin–orbit coupling. Energies are static, with no zero-point or thermal terms, except where they say so.", "search": "The learned potential PET-MAD-S 1.6 proposed the structures: it dropped the atom on up to ten spots of each face (or of one, where they're alike) and put it at 16 random places in the sheet, all within 2.3 Å of the defect's middle, and relaxed 10 ways through, of which 2 had their minima relaxed in DFT. The minima and tops given here were then relaxed in r²SCAN+rVV10, with every atom free and the cell fixed, by our own optimiser. A hop's images were roughly relaxed across it, each with a spring to its proposed place, and its saddle was then converged with no spring. A saddle's order was tested only in the guest's own vibrations. The atom was also dropped into the widest channel in r²SCAN+rVV10 itself, and straight over the potential's best landing if that lay within the sheet and no other drop had reached it. The path is the lowest over all those hops, which may be joined through copies by symmetry. Hops that looked far lower than the highest weren't climbed. No path was tried on which the atom stays behind in place of one of the sheet's, or carries one away, so a lower route may exist.", "lab_check": "This kind missed its only measured barrier: r²SCAN+rVV10 gives 4.2 eV for H through flat graphene, four times the 1.0 eV that one lab infers for it (Sun et al., arXiv:1912.09220), perhaps of another process. H's binding to graphene is within 3% of a value inferred from its lifetime on graphite, and Si's bond in graphene's vacancy within 4% of its imaged length. Six of seven observed sites or moments are right. The exception is H on h-BN, which is seen on B in a thin film, and here rests unbonded. Nothing is checked for the chalcogenides, or for a barrier at a defect.", "known_errors": "The search can miss a lower path or minimum. Two random cases that were searched again, harder and from another seed, gave the same within 1 meV, which is too few to say how often. The cell's size is still untested for atoms. The other functionals are at the main one's lattice constant, so part of their spread is strain. In graphene and h-BN, RPBE gains about 0.8 eV for each Å by which the sheet's bonds lengthen in all, which can be most of a low barrier, and rev-vdW-DF2 a third of that. ", "definitions": "A minimum counts if the guest has pulled none of the sheet's atoms from its place and lies within 3.1 Å of the defect's axis, or else only where no other was found. A landing is the lowest such one that an atom dropped from that side relaxed into, which can lie within the sheet, or any lower one on the paths at over 0.5 Å from the middle on that side, if the way from there has the same top. A barrier is the path's top over that landing, so it leaves out the energy to get away again afterwards. The binding energy is the free atom's and the empty sheet's, less that of the deepest minimum that counts, which needn't lie on the path. A height is over the sheet's middle plane, as that lies about the atom. ", "doubts": ["Some of these results are doubtful; see the notes after them."], "empty_sheet": {"cell": "C96", "lattice_constant_A": 2.456, "faces_are_alike": true, "widest_straight_channel_radius_to_the_nuclei_A": 1.54, "cell_moment_muB": 0, "about": "The cell holds two opposed boundaries, 9.7 Å apart. Its sides were relaxed beforehand in another program (our DFT code), and scaled to this lattice constant."}, "free_atom_moment_muB": {"r²SCAN+rVV10": 2.0, "HSE06+D3(BJ)": 2.0, "rev-vdW-DF2": 2.0, "RPBE+D3(0)": 2.0}, "outcome": "In r²SCAN+rVV10 the top lies 4.2 eV over the free atom, so a landed atom leaves the sheet more easily than it passes, unless leaving has as high a barrier, which wasn't calculated.", "energies": {"barrier_from_above_eV": {"r²SCAN+rVV10": 5.26, "HSE06+D3(BJ)": 5.48, "rev-vdW-DF2": 4.99, "RPBE+D3(0)": 4.74}, "binding_energy_eV": {"r²SCAN+rVV10": 1.02, "HSE06+D3(BJ)": 1.0, "rev-vdW-DF2": 1.31, "RPBE+D3(0)": 1.15}, "top_over_the_free_atom_eV": {"r²SCAN+rVV10": 4.24, "HSE06+D3(BJ)": 4.48, "rev-vdW-DF2": 3.68, "RPBE+D3(0)": 3.59}, "deepest_minimum_over_an_adatom_on_the_perfect_sheet_eV": {"r²SCAN+rVV10": -0.45, "HSE06+D3(BJ)": -0.47, "rev-vdW-DF2": -0.47, "RPBE+D3(0)": -0.54}, "top_over_an_adatom_on_the_perfect_sheet_eV": {"r²SCAN+rVV10": 4.81, "HSE06+D3(BJ)": 5.01, "rev-vdW-DF2": 4.52, "RPBE+D3(0)": 4.2}}, "the_guest's_vibrations_per_cm": {"about": "Harmonic, and negative where imaginary. The sheet is held still, so the top's lowest, which is taken as the one along the path, can be real. Those under about 100, or 200 for H, are within the noise.", "at_the_landing_from_above": [189, 197, 357], "at_the_top": [224, 510, 627]}, "what_zero_point_energy_would_add_to_the_barrier_eV": 0.02, "rates": {"about": "Passages a second of an atom at the upper landing, by harmonic transition-state theory with no tunnelling: the prefactor times exp(−barrier/kT). The prefactor has only the guest's own vibrations and zero-point energy, with the sheet held still and soft or imaginary modes taken as at least 50 cm⁻¹, so it's rough, by a factor of ten or more. It leaves out getting away on the far side, and the atom's leaving, pairing or etching the sheet by easier ways.", "at_25_C": {"log10_of_the_prefactor_per_s": 11.9, "log10_of_the_rate_per_s": {"r²SCAN+rVV10": -77.0, "HSE06+D3(BJ)": -80.7, "rev-vdW-DF2": -72.4, "RPBE+D3(0)": -68.2}, "spread_in_decades": 12.5}, "at_400_C": {"log10_of_the_prefactor_per_s": 12.1, "log10_of_the_rate_per_s": {"r²SCAN+rVV10": -27.3, "HSE06+D3(BJ)": -29.0, "rev-vdW-DF2": -25.3, "RPBE+D3(0)": -23.4}, "spread_in_decades": 5.5}}, "landing_from_above": {"height_A": 2.04, "nearest_neighbours_A": {"C": [1.9, 1.9]}, "moment_in_the_guest's_paw_sphere_muB": 0.0, "guest_bader_charge_e": -0.11, "largest_move_of_a_sheet_atom_A": 0.67, "cell_moment_muB": 0}, "top_of_the_path": {"height_A": -0.3, "nearest_neighbours_A": {"C": [1.76, 1.76, 1.79, 1.89]}, "moment_in_the_guest's_paw_sphere_muB": 0.0, "guest_bader_charge_e": 0.67, "largest_move_of_a_sheet_atom_A": 1.44, "sheet_bonds_opened": ["C–C from 1.44 to 2.49 Å", "C–C from 1.49 to 2.70 Å"], "cell_moment_muB": 0, "energy_of_deforming_the_sheet_alone_eV": 11.65}, "path": {"about": "From above to below, in r²SCAN+rVV10 on the quicker settings and the coarser mesh. Energies count from the landing from above, and the images' include the smearing's entropy. Images are only roughly relaxed, on springs, and can lie a few per cent over a saddle. Of two humps in a hop that mirror each other only one was climbed.", "steps": [{"minimum_eV": 0.0, "height_A": 2.04, "nearest_neighbours_A": {"C": [1.9, 1.9]}}, {"hop": "climbed", "top_eV": 5.2, "images_height_A": [2.04, 1.94, 1.66, 1.3, 1.25, 0.9], "images_eV": [0.0, 0.4, 1.44, 3.51, 5.2, 4.43], "images_cell_moment_muB": [0.0, 0.0, 0.0, 0.0, 0.0, 0.0]}, {"minimum_eV": 4.43, "height_A": 0.9, "nearest_neighbours_A": {"C": [1.79, 1.83, 1.83, 2.03]}}, {"hop": "climbed", "top_eV": 5.25, "images_height_A": [0.9, 0.67, 0.16, -0.13, -0.3, -0.7, -0.82, -0.84, -0.82], "images_eV": [4.43, 4.61, 5.11, 5.23, 5.25, 5.13, 4.84, 4.54, 4.43], "images_cell_moment_muB": [0.0, 0.0, 0.0, 0.0, 0.0, 0.0, 0.0, 0.0, 0.0]}, {"minimum_eV": 4.43, "height_A": -0.82, "nearest_neighbours_A": {"C": [1.79, 1.83, 1.83, 2.03]}}, {"hop": "a copy of another by symmetry", "top_eV": 5.2, "images_height_A": [-0.82, -1.16, -1.22, -1.57, -1.85, -1.95], "images_eV": [4.43, 5.2, 3.51, 1.44, 0.4, 0.0], "images_cell_moment_muB": [0.0, 0.0, 0.0, 0.0, 0.0, 0.0]}, {"minimum_eV": 0.0, "height_A": -1.95, "nearest_neighbours_A": {"C": [1.9, 1.9]}}], "crosses_this_far_from_the_axis_A": 0.4, "higher_paths_tops_eV": [6.33]}, "structures": {"about": "Cartesian positions in Å, from r²SCAN+rVV10, of the guest and then of 30 of the sheet's atoms about its way.", "cell": [[13.058, 0.0, 0.0], [0.0, 19.357, 0.0], [0.0, 0.0, 14.0]], "empty": ["C -3.27 2.38 0.03", "C -2.79 1.11 0.04", "C -5.03 0.00 0.03", "C -1.43 0.72 0.04", "C 0.95 1.39 0.03", "C -0.44 1.71 0.03", "C 1.84 2.52 0.02", "C 1.38 3.87 0.01", "C -2.31 3.41 0.01", "C -0.92 3.08 0.02", "C 0.00 4.16 0.01", "C 3.74 -1.11 0.04", "C -4.69 2.52 0.02", "C 3.26 2.38 0.03", "C 3.26 -2.38 0.03", "C -2.31 -3.41 0.02", "C 2.89 0.00 0.04", "C 1.50 0.00 0.03", "C 3.74 1.11 0.04", "C 5.10 0.72 0.04", "C 1.84 -2.52 0.02", "C -0.44 -1.71 0.03", "C 0.95 -1.39 0.03", "C -0.92 -3.08 0.02", "C 0.00 -4.16 0.01", "C 1.38 -3.87 0.01", "C -1.43 -0.72 0.04", "C -3.64 0.00 0.04", "C -2.79 -1.11 0.04", "C -3.27 -2.38 0.03"], "landing_from_above": ["S -1.21 0.00 2.44", "C -3.28 2.37 0.26", "C -2.82 1.11 0.48", "C -5.04 0.00 0.21", "C -1.43 0.75 0.71", "C 0.94 1.39 0.19", "C -0.43 1.74 0.31", "C 1.84 2.53 0.08", "C 1.38 3.87 0.02", "C -2.32 3.41 0.17", "C -0.91 3.08 0.18", "C 0.00 4.16 0.04", "C 3.73 -1.11 0.12", "C -4.69 2.51 0.12", "C 3.25 2.38 0.06", "C 3.25 -2.38 0.06", "C -2.32 -3.41 0.17", "C 2.88 0.00 0.15", "C 1.49 0.00 0.20", "C 3.73 1.11 0.12", "C 5.08 0.73 0.10", "C 1.84 -2.53 0.08", "C -0.43 -1.74 0.31", "C 0.94 -1.39 0.19", "C -0.91 -3.08 0.18", "C 0.00 -4.16 0.04", "C 1.38 -3.87 0.02", "C -1.43 -0.75 0.71", "C -3.65 0.00 0.41", "C -2.82 -1.11 0.48", "C -3.28 -2.37 0.26"], "top_of_the_path": ["S -0.09 0.45 -0.11", "C -3.31 2.40 0.88", "C -2.73 1.14 0.67", "C -4.90 0.02 0.04", "C -1.37 1.08 0.92", "C 0.74 1.75 0.99", "C -0.55 2.09 1.42", "C 1.77 2.66 0.88", "C 1.35 4.02 1.07", "C -2.43 3.53 1.14", "C -1.04 3.38 1.41", "C -0.05 4.37 1.21", "C 3.71 -1.12 -0.50", "C -4.71 2.52 0.60", "C 3.15 2.35 0.52", "C 3.32 -2.43 -0.79", "C -2.29 -3.45 -0.79", "C 2.77 -0.08 -0.26", "C 1.41 -0.44 -0.45", "C 3.58 1.07 0.13", "C 4.99 0.71 0.05", "C 1.95 -2.73 -0.99", "C -0.38 -1.97 -0.90", "C 1.03 -1.70 -0.88", "C -0.89 -3.26 -0.97", "C 0.04 -4.32 -1.00", "C 1.45 -4.04 -1.02", "C -1.17 -0.91 -0.55", "C -3.45 0.04 0.08", "C -2.59 -1.03 -0.37", "C -3.17 -2.32 -0.57"]}, "notes_on_the_results": {"doubts": ["1 of the proposed minima didn't relax in DFT, and could be lower."]}, "run_times": ["r²SCAN+rVV10 relaxations of the perfect sheet's unit in VASP, at eight lattice constants (2 atoms): 292 s on 8 vCPUs (AMD EPYC).", "r²SCAN+rVV10 relaxation in VASP, with any trials of other spin states, 11 runs (96 to 97 atoms): 1,489 to 23,107 s each on 16 vCPUs (AMD EPYC).", "a search for resting places and paths, by the learned potential PET-MAD-S 1.6 (97 atoms): 1,262 s on 8 vCPUs (Intel Xeon).", "r²SCAN+rVV10 relaxation of one image across its path, in VASP, 30 runs (97 atoms): 1,551 to 4,638 s each on 16 vCPUs (AMD EPYC, Intel Xeon).", "r²SCAN+rVV10 search for a saddle in VASP, with the guest's vibrations and any trials of other spin states there, 3 runs (97 atoms): 3,962 to 6,660 s each on 16 vCPUs (AMD EPYC, Intel Xeon).", "single points in VASP, with any trials of other spin states, by r²SCAN+rVV10, rev-vdW-DF2, RPBE+D3(0), 3 runs (96 to 97 atoms): 5,867 to 11,055 s each on 16 vCPUs (AMD EPYC).", "single points in VASP, with any trials of other spin states, by r²SCAN+rVV10, HSE06+D3(BJ), 3 runs (96 to 97 atoms): 2,837 to 10,417 s each on 32 vCPUs (AMD EPYC, Intel Xeon).", "single points in VASP, with any trials of other spin states, by r²SCAN+rVV10 (96 atoms): 12,418 s on 16 vCPUs (Intel Xeon).", "the guest's vibrations by finite differences, in r²SCAN+rVV10, in VASP (97 atoms): 1,254 s on 16 vCPUs (AMD EPYC).", "single points in VASP, with any trials of other spin states, by r²SCAN+rVV10, rev-vdW-DF2, RPBE+D3(0) (1 atoms): 674 s on 8 vCPUs (Intel Xeon).", "single points in VASP, with any trials of other spin states, by r²SCAN+rVV10, HSE06+D3(BJ) (1 atoms): 457 s on 8 vCPUs (Intel Xeon).", "single points in VASP, with any trials of other spin states, by r²SCAN+rVV10 (1 atoms): 139 s on 8 vCPUs (AMD EPYC)."]}